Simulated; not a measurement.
{"formula": "Tl2Te", "space_group": "C2/c", "property": "relaxed structure and ground state", "method": {"name": "vdW-DF2", "program": "VASP 6.6.1", "in_general": "The crystal is relaxed with density functional theory in VASP, a plane-wave PAW code, using vdW-DF2, a nonlocal van der Waals functional, with spin. DFT starts from a learned potential's guess (PET-MAD or PET-OMat) where that lies near the starting structure, and from the starting structure too where the guess goes far. A few collinear magnetic orders are tried wherever a moment survives, and the relaxation keeps the starting symmetry unless such an order lowers it. All this is at 0 K, for perfectly ordered crystals, without zero-point energy, spin–orbit coupling or a Hubbard U. VASP gives the energies, forces and stresses, and our own optimiser moves the atoms and the cell, with the stress corrected for the finite cutoff.", "caveats": ["Spin–orbit coupling, which is left out, may narrow or close this gap. In our tests on 202 insulators with thallium, pooled over methods from PBE and r²SCAN to hybrids and G₀W₀, it took 0.15 eV off the gap in the median, and up to 1.0."]}, "values": {"volume_Å3_per_atom": 40.84, "density_g_per_cm3": 7.27, "formation_energy_eV_per_atom": -0.362, "band_gap_eV": 0.87, "least_direct_gap_eV": 0.87, "magnetic_order": "none"}, "structure": {"cell": {"a": 17.091, "b": 9.643, "c": 33.251, "beta": 100.37}, "sites": [["Tl", "8f", -0.004, 0.2228, 0.146], ["Tl", "8f", 0.0489, 0.2659, 0.8098], ["Tl", "8f", 0.0836, 0.1257, 0.5912], ["Tl", "8f", 0.0865, 0.4287, 0.9291], ["Tl", "8f", 0.1101, 0.4228, 0.2437], ["Tl", "8f", 0.1252, 0.4641, 0.0414], ["Tl", "8f", 0.128, 0.0775, 0.0009], ["Tl", "8f", 0.1457, 0.0505, 0.7005], ["Tl", "8f", 0.2055, 0.0865, 0.3154], ["Tl", "8f", 0.2098, 0.214, 0.4399], ["Tl", "8f", 0.221, 0.2242, 0.1232], ["Te", "4e", 0, 0.0891, 0.25], ["Te", "8f", 0.0413, 0.2469, 0.4878], ["Te", "8f", 0.0924, 0.439, 0.6324], ["Te", "8f", 0.1186, 0.084, 0.8968], ["Te", "8f", 0.1705, 0.4123, 0.3568], ["Te", "8f", 0.2334, 0.2626, 0.7736]], "relaxed_in": "vdW-DF2", "starting_structure": "a measured one from the Crystallography Open Database", "before_relaxation": {"space_group": "C2/c", "cell": {"a": 15.662, "b": 8.987, "c": 31.196, "beta": 100.76}, "sites": [["Tl", "8f", 0.0086, 0.2388, 0.1425], ["Tl", "8f", 0.0395, 0.2594, 0.8078], ["Tl", "8f", 0.083, 0.0902, 0.5849], ["Tl", "8f", 0.083, 0.4103, 0.9298], ["Tl", "8f", 0.1055, 0.4425, 0.2383], ["Tl", "8f", 0.1348, 0.4749, 0.036], ["Tl", "8f", 0.1456, 0.0757, 0.0003], ["Tl", "8f", 0.1486, 0.0452, 0.695], ["Tl", "8f", 0.195, 0.0964, 0.3124], ["Tl", "8f", 0.2144, 0.2439, 0.4379], ["Tl", "8f", 0.2205, 0.2372, 0.1204], ["Te", "4e", 0, 0.0988, 0.25], ["Te", "8f", 0.0317, 0.2437, 0.4825], ["Te", "8f", 0.1048, 0.41, 0.6284], ["Te", "8f", 0.1131, 0.0634, 0.895], ["Te", "8f", 0.1584, 0.434, 0.3511], ["Te", "8f", 0.2307, 0.2498, 0.774]]}}, "measured": ["Measured at 293 K: a = 15.662 Å, b = 8.987 Å, c = 31.196 Å and β = 100.76° (Černý et al., Acta Crystallographica C, 2002; COD 2012689). The relaxed volume is 25.0% larger. In the measured cell, the relaxed fractional coordinates put the farthest atom 0.37 Å from its measured place. One Tl atom's nearest neighbours in the measured crystal include Te at 3.30 Å, and in the relaxed one those two lie 3.78 Å apart."], "notes_on_the_results": {"notes": ["Relaxed Tl₂Te: space group C2/c, 66 atoms in the primitive cell, 40.84 Å³ per atom, 7.27 g/cm³", "Neighbours: Tl1 has 4 Te at 3.37 to 3.72 Å [TlTe₄, with angles of 85 to 151°; 1 more Te at 4.39 Å]. Tl2 has 5 Te at 3.41 to 3.97 Å and 3 Tl (1 at 3.88, 1 at 3.97 and 1 at 4.03 Å). Tl3 has 3 Te (1 at 3.31, 1 at 3.57 and 1 at 3.58 Å) and 2 Tl at 3.67 and 3.77 Å [TlTe₃, with angles of 92, 95 and 96°; 1 more Te at 4.26 Å]. Tl4 has 4 Te at 3.36 to 3.84 Å and 1 Tl at 3.69 Å [TlTe₄, with angles of 91 to 166°; 1 more Te at 4.20 Å]. Tl5 has 5 Te at 3.35 to 3.89 Å and 3 Tl (1 at 3.86, 1 at 3.97 and 1 at 3.98 Å). Tl6 and Tl7 have 3 Te at 3.31 to 3.53 Å and 3 Tl at 3.68 to 3.97 Å. Tl8 has 4 Te (3 at 3.32 to 3.49 and 1 at 3.97 Å) and 5 Tl at 3.67 to 4.06 Å [1 more Te at 4.39 Å]. Tl9 has 6 Te at 3.52 to 3.78 Å [TlTe₆ octahedron, angles 84 to 95°]. Tl10 has 3 Te (1 at 3.33, 1 at 3.46 and 1 at 3.55 Å) and 1 Tl at 3.68 Å [TlTe₃, with angles of 85, 97 and 105°]. Tl11 has 4 Te (3 at 3.38 to 3.53 and 1 at 3.96 Å) and 1 Tl at 3.72 Å [TlTe₄, all to one side, with angles of 80 to 164°]. Te1 has 10 Tl at 3.49 to 3.97 Å. Te2 has 7 Tl at 3.40 to 3.84 Å. Te3 and Te5 have 8 Tl at 3.31 to 3.97 Å. Te4 and Te6 have 8 Tl at 3.32 to 3.72 Å.", "DFT ends in this structure both from the starting structure and from a learned potential's guess.", "Formation energy: −0.362 eV per atom, from hcp Tl (space group P6_3/mmc) and trigonal Te (space group P3_121).", "Magnetism: no moments survive from a start with parallel spins.", "Band gap (vdW-DF2): 0.87 eV, direct, at Γ. Spin–orbit coupling, which is left out, may narrow or close this gap. In our tests on 202 insulators with thallium, pooled over methods from PBE and r²SCAN to hybrids and G₀W₀, it took 0.15 eV off the gap in the median, and up to 1.0."]}, "run_times": {"this_calculation": ["The learned potential PET-MAD, first guess at the structure, which DFT may not use (66 atoms): 12 s on 4 vCPUs (Intel Xeon).", "VASP, vdW-DF2 single point, 2 runs (66 atoms, 4 k-points, spin-polarised, light settings): 26 to 27 min each on 32 vCPUs (AMD EPYC).", "The learned potential PET-OMat, finite-difference Hessian to precondition DFT's relaxation, 4 runs (66 atoms): 19 to 25 s each on 4 vCPUs, summing to 91 s.", "VASP, vdW-DF2 relaxation, 4 runs (66 atoms): from 1.7 h (4 k-points, 3 steps) to 7.6 h (9 k-points, 10 steps) on 32 vCPUs, summing to 15 h.", "VASP, vdW-DF2 single point with band energies (66 atoms, 9 k-points, bands at 57 k-points): 5.2 h on 32 vCPUs (AMD EPYC).", "Together these used 664 vCPU-hours."]}}